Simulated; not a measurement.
{"formula": "Y6C2O2N", "space_group": "C2/m", "property": "Bader charges", "method": {"name": "r²SCAN, with Bader's analysis of the density", "program": "our DFT code", "known_error": "In our tests on over 100 crystals, our DFT code's and VASP's mean charges of an element differed by 0.01 e in the median, and by about 0.3 e at most, in perchlorates, where our DFT code's match a calculation with all the electrons."}, "notes": ["A Bader charge is not an oxidation state: in a salt it's usually smaller, and in an alloy it also counts how the atoms share the space.", "Our own script averages the atoms' charges, and gives any maximum of the density on a bond between two like atoms of a non-metal or metalloid to those atoms.", "Electrons between the atoms, as in an electride, count as an atom's unless the density has a maximum there."], "structure": {"cell": {"a": 6.112, "b": 10.55, "c": 6.065, "beta": 109.75}, "sites": [["Y", "4i", 0.2416, 0, 0.7675], ["Y", "8j", 0.2427, 0.1716, 0.242], ["C", "4g", 0, 0.3325, 0], ["O", "4h", 0, 0.1674, 0.5], ["N", "2a", 0, 0, 0]], "relaxed_in": "r²SCAN", "starting_structure": "a calculated one from the Alexandria database"}, "values": {"mean_charges_e": {"Y": 1.72, "C": -2.32, "O": -1.55, "N": -2.01}, "mean_basin_volumes_Å3": {"Y": 15.4, "C": 19.2, "O": 14.9, "N": 16.5}, "electrons_outside_the_atoms_per_formula_unit": 0.6}, "ground_state": {"method": "r²SCAN", "program": "our DFT code", "energy_above_hull_meV_per_atom": 15, "magnetic_order": "none"}, "notes_on_the_results": {"notes": ["The density has maxima away from the nuclei, whose 0.60 electrons per formula unit belong to no atom.", "The basins leave out 4% of the cell, where the density is under 0.001 electrons per bohr³ or belongs to no atom."]}, "run_times": {"this_property": ["Our DFT code, r²SCAN single point with Bader charges (11 atoms, 8×8×8 k-mesh): 14 s on 16 vCPUs (AMD EPYC)."]}}